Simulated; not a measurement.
{"material": "amorphous SiO₂/largely crystalline HfO₂ with an oxide layer of 75% Sc and 25% Ti", "family": "dipole layers between amorphous silica and largely crystalline hafnia", "design": {"dopant": "Ti", "codopant": "Sc", "share": 75}, "added_cations_1e14_per_cm2": {"Sc": 5.44, "Ti": 1.81}, "method": "Learned potentials made this structure. NEP89 quenched the two films, and PET-MAD relaxed them, and then, with every mass set to 25 u, melted the middle of the stack at 5000 K, held it at 3200 K for 4.5 ps, cooled it to 1400 K in 9 ps and then to 100 K, and relaxed it. r²SCAN at 500 eV (PAW, Γ point, dipole correction) then relaxed it for up to 12 steps, towards 0.12 eV/Å. Atoms tagged 0 stayed where the potentials put them, and those tagged 2 moved as one body. The undoped stacks' and crystalline oxides' values were calculated beforehand in the DFT code, with the same PAW files. A threshold shift is the vacuum step of a blank, which is the same stack with a layer of HfO₂, less this stack's.", "check_against_measurements": "This method missed its check: for six elements, differences between mean shifts were 0.32 V off, where 0.25 was allowed and predicting no change gives 0.44. That supports a large change's direction, and not its size. The other quantities are unchecked. Measured with Sc alone, in other stacks: −0.05 V for a whole film of its oxide, with fixed charge taken out (Adachi et al., ECS Transactions 11(4), 157, 2007). Measured with Ti alone, in other stacks: about +0.25 V for 1 nm of its oxide (Maeng et al., Applied Physics Letters 96, 082905, 2010).", "limits": "There is no silicon channel, gate metal or fixed charge, and the layer was put at the interface by hand. The potentials have no explicit long-range electrostatics. PET-MAD's energies favour large dipoles more than r²SCAN's do, so it probably exaggerates differences between layers. The slab's free faces can set its gap. The melt's height is fixed by an assumed volume for each oxide, which the added thickness mostly repeats.", "note": "This is one small glass. Its step scatters from glass to glass by 0.6 to 1.2 V, depending on the layer, so only the mean of many is a prediction. A state's shares are as the DFT code divides it among the atoms, and another division would give other shares.", "zero_of_the_shifts": "The blank only adds HfO₂ to HfO₂, which should shift nothing, yet its vacuum step lies 0.26 ± 0.05 V from that of the stack with no layer, for an unknown cause. So the zero of these shifts is unsure by about that much, and those from the blank were mostly more negative than the measured ones. This layer's mean shift is negative from the blank and positive from the stack with no layer, so the calculation doesn't show which way it moves a threshold.", "threshold_shift_of_all_cells_V": {"mean": -0.134, "standard_error": 0.06, "cells": 128, "mean_from_the_stack_with_no_layer": 0.131}, "r2SCAN": {"vacuum_step_hafnia_less_silica_eV": -2.006, "slab_gap_eV": 3.934, "highest_filled_state_shares": {"O": 0.94, "Si": 0.0, "Hf": 0.02, "Sc": 0.03, "Ti": 0.01}, "lowest_empty_state_shares": {"O": 0.22, "Si": 0.01, "Hf": 0.04, "Sc": 0.04, "Ti": 0.69}, "threshold_shift_V": 0.326, "largest_force_left_eV_per_angstrom": 0.1, "dopants": {"Sc": {"effective_coordination_number": 4.68, "oxygen_bond_angstrom": 2.057, "share_of_its_oxygens_on_Si": 0.59, "share_of_its_oxygens_on_Hf": 0.36}, "Ti": {"effective_coordination_number": 4.43, "oxygen_bond_angstrom": 1.892, "share_of_its_oxygens_on_Si": 0.36, "share_of_its_oxygens_on_Hf": 0.64}}, "Si_O_Si_bridges": 40, "oxygens_on_one_Si": 16, "O_O_bonds": 0}, "structure_from_the_learned_potentials": {"cell_angstrom": [10.5, 10.5, 29.0], "elements": "O O Si O O Si O Si Si O O O Si O O O O O O O O O O Si O O O O O Si Si O Si Si O O O O Si O O O O Si Si O Si Si Si O O Si Si O Si O O O Si O O O Si O Si O O Si O O O Si O O Hf O O O Hf O Hf O O O O O O Hf O O Hf O O O O O Hf O Hf O Hf O Hf O Hf Hf O Hf Hf Hf O Hf O O Hf O O Hf O Hf O Hf O O O O O O O O Hf Hf O Hf O O O O Hf O Hf O O O O Sc O O O O O Sc Sc O O O Ti Sc Ti O O O Sc Sc O", "tags": "101110010000011110111100011001100101111000100010100000101101001000011010121221211211122112111121122211222212222121212122112212211112111222211212111111111111111111111", "positions_angstrom": [[6.81, 6.784, 11.37], [4.267, 9.809, 8.897], [5.814, 1.749, 12.958], [1.472, 7.711, 12.466], [9.554, 1.326, 13.07], [1.011, 0.326, 6.85], [6.202, 9.382, 6.976], [7.459, 2.667, 16.577], [4.406, 6.244, 7.318], [1.91, 1.123, 5.748], [3.037, 5.492, 7.709], [6.726, 3.792, 5.289], [10.164, 8.204, 6.737], [1.186, 6.695, 10.027], [4.388, 2.551, 13.36], [5.216, 0.272, 13.334], [8.762, 3.328, 11.488], [7.624, 4.59, 7.707], [2.414, 9.027, 10.451], [4.969, 5.084, 12.596], [3.922, 1.124, 16.046], [2.721, 1.213, 10.166], [8.337, 10.475, 7.967], [10.288, 6.881, 9.278], [7.386, 8.302, 9.015], [1.668, 3.706, 9.333], [8.1, 9.083, 11.693], [5.408, 3.419, 7.57], [9.9, 5.67, 8.272], [2.149, 7.518, 11.023], [5.979, 6.43, 12.731], [10.489, 1.35, 7.555], [3.357, 1.663, 6.275], [2.133, 2.716, 10.521], [8.288, 2.269, 6.635], [10.368, 3.71, 13.539], [3.243, 3.656, 11.241], [0.834, 2.43, 11.439], [7.806, 7.9, 10.627], [9.252, 4.658, 5.785], [2.946, 2.609, 7.556], [0.332, 9.541, 6.124], [3.356, 6.431, 11.162], [2.288, 4.052, 7.884], [7.985, 3.82, 6.317], [8.599, 2.178, 9.271], [7.628, 2.673, 10.546], [4.647, 9.438, 7.356], [2.793, 10.239, 9.436], [0.233, 6.815, 6.102], [1.908, 10.267, 8.074], [6.268, 4.406, 8.56], [8.918, 1.454, 7.873], [4.84, 5.424, 5.952], [1.451, 8.427, 13.926], [10.433, 8.205, 8.351], [2.696, 9.471, 14.068], [6.581, 3.794, 9.996], [7.622, 9.087, 7.63], [9.164, 7.029, 10.404], [4.16, 0.255, 6.503], [5.475, 5.844, 8.527], [10.002, 2.712, 12.306], [4.175, 7.852, 7.109], [10.364, 5.351, 6.74], [8.543, 8.26, 6.577], [1.026, 4.237, 6.883], [3.401, 5.059, 12.052], [1.286, 4.24, 15.748], [4.233, 2.712, 5.359], [6.617, 1.743, 11.484], [5.255, 3.833, 5.974], [6.773, 2.579, 13.977], [6.856, 0.79, 23.651], [6.776, 2.756, 19.669], [6.859, 4.289, 23.661], [1.605, 0.787, 23.652], [6.005, 0.798, 19.947], [2.9, 9.53, 23.282], [1.603, 1.705, 14.967], [7.208, 6.121, 19.521], [9.626, 2.537, 21.892], [5.27, 2.68, 18.303], [6.716, 1.196, 16.561], [6.535, 3.994, 16.28], [9.297, 7.789, 23.704], [6.904, 6.036, 21.699], [4.503, 4.634, 18.144], [5.803, 6.198, 17.92], [6.901, 9.539, 21.694], [1.637, 5.931, 19.504], [0.686, 0.74, 20.008], [2.885, 4.162, 19.317], [8.301, 7.721, 19.718], [6.905, 2.546, 21.697], [8.253, 4.327, 19.908], [0.005, 7.46, 16.569], [1.653, 6.033, 21.699], [2.903, 2.533, 23.285], [6.857, 7.79, 23.653], [7.206, 9.374, 19.594], [5.664, 4.454, 20.014], [8.152, 9.536, 23.278], [4.373, 9.532, 21.892], [0.239, 0.787, 22.178], [8.153, 2.535, 23.282], [3.492, 9.574, 18.727], [8.153, 6.036, 23.284], [2.901, 6.031, 23.287], [0.238, 7.786, 22.178], [4.046, 7.783, 23.709], [2.374, 2.643, 16.54], [4.051, 4.282, 23.711], [9.188, 0.348, 15.62], [5.487, 7.784, 22.182], [0.918, 7.766, 20.058], [4.375, 6.034, 21.899], [4.804, 0.752, 17.83], [1.604, 7.783, 23.654], [0.242, 4.287, 22.182], [4.559, 8.201, 16.12], [1.551, 9.519, 19.307], [9.297, 0.784, 23.703], [9.624, 9.537, 21.886], [9.696, 5.956, 15.212], [4.045, 0.778, 23.705], [1.655, 2.543, 21.698], [5.712, 7.816, 19.979], [0.39, 4.244, 20.005], [0.369, 5.925, 17.937], [4.616, 7.947, 18.008], [5.492, 4.286, 22.186], [2.887, 1.595, 18.34], [1.626, 2.524, 19.576], [0.843, 8.948, 17.582], [4.378, 2.536, 21.898], [1.651, 9.534, 21.695], [9.301, 4.284, 23.705], [5.487, 0.784, 22.179], [8.923, 3.175, 16.039], [9.539, 4.166, 18.289], [1.608, 4.286, 23.66], [6.033, 9.524, 17.877], [9.625, 6.036, 21.895], [8.063, 2.619, 18.157], [8.758, 9.833, 13.473], [7.199, 9.372, 14.756], [8.282, 5.588, 17.738], [6.72, 5.824, 14.099], [8.581, 8.018, 16.515], [10.459, 9.034, 14.112], [5.231, 9.009, 14.44], [10.096, 2.004, 14.953], [5.082, 7.678, 13.109], [1.434, 7.173, 15.036], [8.464, 10.182, 18.305], [0.826, 5.188, 14.412], [5.467, 3.994, 14.527], [7.956, 9.962, 16.54], [3.24, 6.484, 18.446], [3.853, 4.014, 16.342], [2.33, 5.093, 13.258], [3.294, 0.886, 14.137], [7.83, 6.082, 15.84], [0.658, 2.823, 17.823]]}, "structure_after_r2SCAN": {"cell_angstrom": [10.5, 10.5, 29.0], "elements": "O O Si O O Si O Si Si O O O Si O O O O O O O O O O Si O O O O O Si Si O Si Si O O O O Si O O O O Si Si O Si Si Si O O Si Si O Si O O O Si O O O Si O Si O O Si O O O Si O O Hf O O O Hf O Hf O O O O O O Hf O O Hf O O O O O Hf O Hf O Hf O Hf O Hf Hf O Hf Hf Hf O Hf O O Hf O O Hf O Hf O Hf O O O O O O O O Hf Hf O Hf O O O O Hf O Hf O O O O Sc O O O O O Sc Sc O O O Ti Sc Ti O O O Sc Sc O", "tags": "101110010000011110111100011001100101111000100010100000101101001000011010121221211211122112111121122211222212222121212122112212211112111222211212111111111111111111111", "positions_angstrom": [[6.88, 6.854, 11.291], [4.267, 9.809, 8.897], [6.038, 1.85, 12.923], [1.582, 7.658, 12.382], [9.716, 1.44, 12.94], [1.011, 0.326, 6.85], [6.202, 9.382, 6.976], [7.752, 2.83, 16.289], [4.406, 6.244, 7.318], [1.91, 1.123, 5.748], [3.037, 5.492, 7.709], [6.726, 3.792, 5.289], [10.164, 8.204, 6.737], [1.212, 6.657, 9.974], [4.612, 2.656, 13.24], [5.443, 0.369, 13.223], [8.91, 3.477, 11.382], [7.624, 4.59, 7.707], [2.404, 9.02, 10.402], [5.119, 5.141, 12.463], [4.248, 1.252, 15.782], [2.805, 1.214, 10.137], [8.337, 10.475, 7.967], [10.288, 6.881, 9.278], [7.386, 8.302, 9.015], [1.68, 3.72, 9.33], [8.228, 9.157, 11.627], [5.408, 3.419, 7.57], [9.9, 5.67, 8.272], [2.216, 7.486, 10.916], [6.066, 6.51, 12.635], [10.489, 1.35, 7.555], [3.357, 1.663, 6.275], [2.262, 2.733, 10.461], [8.288, 2.269, 6.635], [10.556, 3.833, 13.394], [3.444, 3.666, 11.073], [0.996, 2.465, 11.407], [7.875, 7.964, 10.594], [9.252, 4.658, 5.785], [2.946, 2.609, 7.556], [0.332, 9.541, 6.124], [3.469, 6.443, 10.982], [2.288, 4.052, 7.884], [7.985, 3.82, 6.317], [8.599, 2.178, 9.271], [7.734, 2.773, 10.522], [4.647, 9.438, 7.356], [2.803, 10.241, 9.418], [0.233, 6.815, 6.102], [1.908, 10.267, 8.074], [6.268, 4.406, 8.56], [8.918, 1.454, 7.873], [4.84, 5.424, 5.952], [1.697, 8.463, 13.787], [10.433, 8.205, 8.351], [2.9, 9.552, 13.816], [6.623, 3.844, 10.006], [7.622, 9.087, 7.63], [9.214, 7.058, 10.427], [4.16, 0.255, 6.503], [5.475, 5.844, 8.527], [10.141, 2.832, 12.191], [4.175, 7.852, 7.109], [10.364, 5.351, 6.74], [8.543, 8.26, 6.577], [1.026, 4.237, 6.883], [3.568, 5.077, 11.878], [1.521, 4.347, 15.576], [4.233, 2.712, 5.359], [6.828, 1.804, 11.477], [5.255, 3.833, 5.974], [6.973, 2.684, 13.963], [7.472, 0.953, 23.352], [7.238, 2.886, 19.37], [7.475, 4.452, 23.362], [2.221, 0.95, 23.353], [6.55, 0.935, 19.702], [3.517, 9.693, 22.984], [1.902, 1.826, 14.774], [7.736, 6.285, 19.213], [10.242, 2.7, 21.593], [5.626, 2.773, 18.113], [7.027, 1.347, 16.349], [6.774, 4.158, 16.192], [9.914, 7.952, 23.405], [7.52, 6.199, 21.4], [5.052, 4.77, 17.774], [6.347, 6.412, 17.541], [7.517, 9.702, 21.395], [2.152, 6.074, 19.176], [1.17, 0.888, 19.751], [3.34, 4.254, 18.834], [8.832, 7.884, 19.397], [7.521, 2.709, 21.398], [8.776, 4.464, 19.62], [0.323, 7.64, 16.347], [2.269, 6.196, 21.4], [3.519, 2.696, 22.986], [7.473, 7.954, 23.354], [7.719, 9.535, 19.313], [6.189, 4.648, 19.669], [8.768, 9.699, 22.979], [4.989, 9.695, 21.593], [0.855, 0.95, 21.879], [8.77, 2.698, 22.983], [3.98, 9.709, 18.492], [8.769, 6.199, 22.986], [3.518, 6.194, 22.988], [0.854, 7.949, 21.88], [4.662, 7.946, 23.41], [2.728, 2.789, 16.291], [4.667, 4.445, 23.412], [9.439, 0.476, 15.365], [6.103, 7.947, 21.883], [1.484, 7.924, 19.756], [4.992, 6.197, 21.6], [5.19, 0.879, 17.52], [2.221, 7.946, 23.356], [0.858, 4.45, 21.883], [4.842, 8.43, 15.927], [2.029, 9.693, 18.99], [9.914, 0.947, 23.404], [10.24, 9.7, 21.587], [9.951, 6.163, 14.982], [4.662, 0.941, 23.406], [2.272, 2.706, 21.399], [6.261, 7.952, 19.7], [0.923, 4.41, 19.719], [0.832, 6.102, 17.676], [5.101, 8.098, 17.776], [6.108, 4.449, 21.887], [3.261, 1.661, 18.048], [2.082, 2.668, 19.287], [1.254, 9.124, 17.3], [4.994, 2.699, 21.599], [2.267, 9.697, 21.396], [9.917, 4.448, 23.406], [6.103, 0.947, 21.88], [9.167, 3.356, 15.69], [10.0, 4.31, 18.005], [2.224, 4.449, 23.361], [6.517, 9.664, 17.603], [10.242, 6.199, 21.596], [8.461, 2.786, 17.839], [9.02, 9.926, 13.35], [7.477, 9.428, 14.573], [8.776, 5.74, 17.452], [6.837, 5.96, 14.0], [8.876, 8.191, 16.362], [10.71, 9.048, 14.095], [5.512, 9.104, 14.227], [10.396, 2.122, 14.792], [5.124, 7.728, 12.98], [1.797, 7.24, 14.914], [8.929, 10.401, 18.042], [1.034, 5.299, 14.234], [5.641, 4.138, 14.404], [8.256, 10.081, 16.346], [3.807, 6.586, 18.195], [4.203, 4.161, 16.016], [2.507, 5.105, 13.08], [3.508, 0.952, 13.916], [8.081, 6.323, 15.665], [1.016, 2.881, 17.57]]}, "run_times": ["melt and quench of 2 cells with the learned potential PET-MAD, 64 runs (165 atoms): 2,443 to 5,454 s each on 4 vCPUs (AMD EPYC, Intel Xeon).", "r²SCAN relaxation, 128 runs (165 atoms): 82 to 1,142 s each on 16 vCPUs (AMD EPYC, Intel Xeon).", "HSE06 single point, 4 runs (165 atoms): 401 to 666 s each on 16 vCPUs (AMD EPYC)."]}